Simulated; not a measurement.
{"formula": "YAgSn3", "space_group": "Pbcm", "property": "electric field gradients and quadrupole couplings", "method": {"name": "r²SCAN", "program": "dft", "known_error": "In our tests on 74 crystals, 83 quadrupole couplings of various elements lay typically 10% from the measured ones, and within 25% four times in five, though small ones can be far off."}, "notes": ["The gradients are for atoms at rest. Vzz is the tensor's principal value of largest size. A site's number counts its element's sites in the structure's order.", "Spin–orbit coupling is left out, which can move the gradients at and beside Sn. In our tests it moved some heavy elements' by next to nothing, and Bi's in Bi₂Se₃ by over half.", "The remaining notes are on the crystal's structure and ground state.", "r²SCAN puts grey tin, the reference for Sn, about 0.1 eV per atom too far below white tin, the metal (against the real difference in Mehl et al., arXiv:2010.07168). So a metal's formation energy can be about 0.1 eV too high for each Sn atom, as our fit to measured intermetallics also finds, with a wide scatter. That changes its energy above the hull only where elemental Sn is a competing phase."], "caution": "Some of these results are doubtful; see the notes after them.", "values": {"sites": {"Y": {"Vzz_1e21_V_per_m2": -0.76, "asymmetry": 0.49}, "Ag": {"Vzz_1e21_V_per_m2": -2.57, "asymmetry": 0.52, "Vzz_axis": "along a"}, "Sn1": {"Vzz_1e21_V_per_m2": -13.5, "asymmetry": 0.05}, "Sn2": {"Vzz_1e21_V_per_m2": 22.7, "asymmetry": 0.15}, "Sn3": {"Vzz_1e21_V_per_m2": -16.8, "asymmetry": 0.01}}}, "structure": {"cell": {"a": 12.9, "b": 6.195, "c": 6.14}, "sites": [["Y", "4d", 0.1913, 0.0085, 0.25], ["Ag", "4c", 0.39, 0.25, 0], ["Sn", "4c", 0.9994, 0.25, 0], ["Sn", "4d", 0.2453, 0.5125, 0.25], ["Sn", "4d", 0.4258, 0.8496, 0.25]], "relaxed_in": "r²SCAN", "starting_structure": "a calculated one from the Alexandria database"}, "ground_state": {"method": "r²SCAN", "program": "dft", "energy_above_hull_meV_per_atom": 82, "magnetic_order": "none"}, "notes_on_the_results": {"notes": ["By Löwdin's projections, Ag's d orbitals hold 9.76 electrons, and dxy + dx²−y² − (dxz + dyz)/2 − dz² is +0.02, with z along the axis of Vzz. These counts move charge from anions to cations, so they compare only between sites with like neighbours, and to about 0.03 electron. A positive imbalance makes Vzz more positive, but uneven p orbitals, which aren't counted, often outweigh it.", "At Y, Sn1, Sn2 and Sn3, a coarser mesh of k-points may change the gradient by up to a quarter, or by 0.04 × 10²¹ V/m² where it is small."]}, "run_times": {"this_property": ["r²SCAN single point with electric field gradients, 2 runs (20 atoms): 27 s (180 k-points) and 38 s (384 k-points) on 16 vCPUs (Intel Xeon).", "r²SCAN single point (20 atoms, 180 k-points): 56 s on 16 vCPUs (Intel Xeon).", "Together these used 32 vCPU-minutes."]}}